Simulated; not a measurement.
{"formula": "Pt3Ag3Au", "space_group": "P6_3/m", "property": "Mössbauer parameters", "of": {"nucleus": "197Au"}, "method": {"name": "r²SCAN", "program": "dft", "known_error": "Those of linear gold(I) were 11 to 38% too small, and those of square-planar gold(III) up to 1.9 mm/s off, most of all where the measured one is near zero."}, "notes": ["Spin–orbit coupling is left out, which can move the gradients at and beside Pt and Au. In our tests it moved some heavy elements' by next to nothing, and Bi's in Bi₂Se₃ by over half."], "structure": {"cell": {"a": 7.532, "c": 4.657}, "sites": [["Pt", "6h", 0.0461, 0.2309, 0.25], ["Ag", "6h", 0.4726, 0.3791, 0.25], ["Au", "2c", "1/3", "2/3", 0.25]], "relaxed_in": "r²SCAN", "starting_structure": "a calculated one from the Alexandria database"}, "values": {"sites": {"Au": {"isomer_shift_mm_per_s": null, "quadrupole_splitting_mm_per_s": 0.81, "Vzz_1e21_V_per_m2": 7.63, "asymmetry": 0, "Vzz_axis": "along c"}}}, "ground_state": {"method": "r²SCAN", "program": "dft", "energy_above_hull_meV_per_atom": 68, "magnetic_order": "none"}, "notes_on_the_results": {"notes": ["The parameters are for atoms at rest. Velocities are for the γ ray of 77.3 keV. The splitting has the sign of eQVzz, for the ground level's tabulated quadrupole moment Q of +547 mb (Stone, IAEA, INDC(NDS)-0833, 2021).", "At Au the isomer shift comes out as +0.47 mm/s.", "By Löwdin's projections in the DFT code, Au's d orbitals hold 9.78 electrons, and dxy + dx²−y² − (dxz + dyz)/2 − dz² is −0.02, with z along the axis of Vzz. These counts move charge from anions to cations, so they compare only between sites with like neighbours, and to about 0.03 electron. A positive imbalance makes Vzz more positive, but uneven p orbitals, which aren't counted, often outweigh it.", "The isomer shift is against a source in Pt, from the density at the nucleus by a straight line that is fitted to the measured shifts of 12 sites. It misses those by nearly a fifth of their range, so the shift isn't given as a value."]}, "run_times": {"this_property": ["r²SCAN single point with electric field gradients (14 atoms, 1,050 k-points): 76 s on 4 vCPUs (Intel Xeon).", "r²SCAN single point with electric field gradients on a coarser k-mesh as a check (14 atoms, 539 k-points): 23 s on 4 vCPUs (Intel Xeon).", "r²SCAN single point (14 atoms, 539 k-points): 21 s on 16 vCPUs (Intel Xeon).", "Together these used 12 vCPU-minutes."]}}